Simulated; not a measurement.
{"formula": "CaCu4Ga", "space_group": "P-6m2", "property": "Bader charges", "method": {"name": "r²SCAN, with Bader's analysis of the density", "program": "our DFT code", "known_error": "In our tests on over 100 crystals, our DFT code's and VASP's mean charges of an element differed by 0.01 e in the median, and by about 0.3 e at most, in perchlorates, where our DFT code's match a calculation with all the electrons."}, "notes": ["A Bader charge is not an oxidation state: in a salt it's usually smaller, and in an alloy it also counts how the atoms share the space.", "Our own script averages the atoms' charges, and gives any maximum of the density on a bond between two like atoms of a non-metal or metalloid to those atoms.", "Electrons between the atoms, as in an electride, count as an atom's unless the density has a maximum there."], "values": {"mean_charges_e": {"Ca": 1.39, "Cu": -0.3, "Ga": -0.18}, "mean_basin_volumes_Å3": {"Ca": 13.4, "Cu": 15.5, "Ga": 16.4}}, "structure": {"cell": {"a": 5.149, "c": 4.001}, "sites": [["Ca", "1a", 0, 0, 0], ["Cu", "1c", "1/3", "2/3", 0], ["Cu", "3k", 0.4982, 0.5018, 0.5], ["Ga", "1e", "2/3", "1/3", 0]], "relaxed_in": "r²SCAN", "starting_structure": "a calculated one, made by putting other elements into a structure from the Materials Project or the Crystallography Open Database and relaxing it with the learned potential PET-OMat"}, "ground_state": {"method": "r²SCAN", "program": "our DFT code", "energy_above_hull_meV_per_atom": 0, "magnetic_order": "none"}, "run_times": {"this_property": ["Our DFT code, r²SCAN single point with Bader charges (6 atoms, 1,200 k-points): 28 s on 4 vCPUs (AMD EPYC)."]}}